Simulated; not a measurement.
{"formula": "Li8La7Ge10", "space_group": "Cmmm", "property": "Bader charges", "method": {"name": "r²SCAN, with Bader's analysis of the density", "program": "our DFT code", "known_error": "In our tests on over 100 crystals, our DFT code's and VASP's mean charges of an element differed by 0.01 e in the median, and by about 0.3 e at most, in perchlorates, where our DFT code's match a calculation with all the electrons."}, "notes": ["Sites are numbered by element in the order of the structure's list, and are given only where an element's atoms differ by 0.05 e or more.", "A Bader charge is not an oxidation state: in a salt it's usually smaller, and in an alloy it also counts how the atoms share the space.", "Our own script averages the atoms' charges, and gives any maximum of the density on a bond between two like atoms of a non-metal or metalloid to those atoms.", "Electrons between the atoms, as in an electride, count as an atom's unless the density has a maximum there."], "structure": {"cell": {"a": 7.013, "b": 34.089, "c": 4.531}, "sites": [["Li", "8p", 0.1876, 0.3562, 0], ["Li", "8q", 0.1901, 0.0748, 0.5], ["La", "2a", 0, 0, 0], ["La", "4i", 0, 0.4416, 0], ["La", "4j", 0, 0.1599, 0.5], ["La", "4j", 0, 0.2793, 0.5], ["Ge", "4h", 0.3197, 0, 0.5], ["Ge", "4i", 0, 0.0941, 0], ["Ge", "4j", 0, 0.3731, 0.5], ["Ge", "8p", 0.1791, 0.2163, 0]], "relaxed_in": "r²SCAN", "starting_structure": "a measured one from the Crystallography Open Database"}, "values": {"mean_charges_e": {"Li": 0.84, "La": 1.41, "Ge": -1.66}, "charges_of_unlike_sites_e": {"La1": 1.48, "La2": 1.39, "La3": 1.37, "La4": 1.44, "Ge1": -1.61, "Ge2": -2.24, "Ge3": -2.25, "Ge4": -1.1}, "mean_basin_volumes_Å3": {"Li": 3.6, "La": 24.4, "Ge": 34.1}}, "ground_state": {"method": "r²SCAN", "program": "our DFT code", "energy_above_hull_meV_per_atom": 0, "magnetic_order": "none"}, "run_times": {"this_property": ["Our DFT code, r²SCAN single point with Bader charges (25 atoms, 160 k-points): 35 s on 16 vCPUs (AMD EPYC)."]}}